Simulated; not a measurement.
{"material": "amorphous Mo₇₀Ge₃₀", "nominal_atomic_percent": {"Ge": 30.0, "Mo": 70.0}, "how_its_cells_were_made": "The learned potential PET-MAD-S 1.6 cooled 6 melts of about 100 atoms (starting temperature 1900 to 2100 K) at 15 to 17 K/ps, with its pressure corrected to DFT's, to 45% of their starting temperature, and then to 300 K in a few ps. VASP, in r²SCAN at one k-point, without spin, then relaxed each glass's atoms and volume at 0 K. So fast a quench leaves more disorder than a real glass has, and the composition may really crystallise or unmix.", "cell": "Number 3 of 5. One cell's values scatter about the glass's.", "atoms_in_the_cell": {"Ge": 30, "Mo": 70}, "structure": {"method": "A learned potential's quench, relaxed in r²SCAN by VASP.", "cubic_cell_side_angstrom": 11.625, "positions_angstrom": {"Ge": [[6.28, 0.78, 2.46], [0.2, 8.7, 0.81], [6.54, 5.71, 9.83], [7.62, 9.56, 3.17], [5.53, 3.53, 6.13], [9.53, 2.9, 4.01], [6.09, 1.69, 9.2], [4.53, 8.12, 7.0], [3.8, 1.99, 0.89], [11.42, 1.75, 1.0], [4.57, 9.56, 3.46], [9.45, 6.55, 6.7], [9.71, 4.88, 11.54], [11.31, 10.15, 7.43], [2.52, 3.78, 8.71], [0.82, 10.34, 2.77], [3.95, 4.04, 3.62], [5.76, 9.85, 10.81], [2.91, 10.21, 10.64], [0.81, 0.93, 10.25], [6.07, 5.66, 3.26], [10.38, 10.57, 5.01], [9.42, 9.76, 10.71], [1.85, 1.45, 5.56], [1.17, 5.8, 0.41], [1.55, 6.08, 5.17], [3.89, 7.3, 0.38], [0.1, 7.6, 8.48], [8.68, 1.07, 10.91], [8.31, 7.32, 0.63]], "Mo": [[4.56, 10.87, 8.67], [9.78, 3.88, 6.51], [9.33, 8.7, 8.27], [6.37, 11.22, 4.8], [4.42, 1.68, 4.71], [2.32, 9.19, 8.04], [7.58, 3.54, 10.96], [4.06, 10.68, 6.1], [10.38, 5.83, 4.35], [10.6, 2.85, 10.31], [8.85, 2.15, 8.44], [1.73, 3.24, 11.4], [3.76, 6.91, 2.95], [0.15, 5.24, 7.16], [11.58, 8.06, 5.88], [11.58, 1.01, 3.53], [3.75, 1.79, 7.51], [5.91, 8.47, 1.5], [7.65, 5.19, 5.26], [1.28, 10.5, 5.43], [0.32, 3.53, 4.9], [0.28, 2.58, 8.11], [4.64, 5.24, 7.96], [6.09, 0.97, 11.56], [8.58, 8.72, 5.53], [7.93, 2.19, 5.93], [6.11, 8.04, 4.76], [0.4, 5.19, 9.69], [10.72, 1.22, 6.26], [2.01, 2.42, 2.8], [6.06, 5.9, 0.7], [2.85, 8.35, 5.1], [4.77, 7.75, 9.48], [10.49, 7.23, 10.69], [2.42, 6.54, 7.66], [4.8, 3.51, 10.36], [3.0, 11.59, 3.54], [7.08, 3.89, 8.09], [10.3, 0.12, 9.08], [8.23, 7.09, 3.09], [6.76, 2.87, 3.82], [8.67, 0.23, 3.53], [1.71, 0.09, 7.84], [4.4, 10.99, 1.04], [10.98, 3.91, 2.11], [2.76, 3.92, 6.02], [10.19, 8.99, 3.12], [5.96, 3.31, 1.41], [6.9, 6.77, 7.38], [3.32, 1.29, 10.03], [0.29, 9.98, 10.13], [7.52, 11.01, 9.28], [6.19, 0.71, 6.98], [7.75, 10.64, 0.83], [8.75, 1.99, 1.63], [0.93, 7.73, 3.23], [10.4, 11.02, 1.16], [6.66, 9.48, 7.3], [10.57, 6.56, 1.75], [7.5, 8.14, 10.06], [4.43, 5.99, 5.43], [3.26, 5.65, 10.26], [1.85, 0.25, 1.0], [3.59, 4.66, 1.13], [2.75, 9.05, 1.69], [8.34, 4.61, 2.21], [8.64, 11.21, 6.77], [9.13, 5.43, 9.03], [1.86, 7.83, 10.42], [1.44, 5.11, 2.8]]}}, "density": {"method": "The volume that VASP's r²SCAN gave after the learned potential's quench.", "known_error": "Against 31 measured amorphous metals it was 3% high on average, and its root-mean-square error in a change was 9%.", "g_per_cm3": 9.4}, "resistivity": {"method": "Calculated by the Kubo–Greenwood formula, in r²SCAN without spin, by our plane-wave PAW DFT code, at 500 eV on a shifted 3×3×3 mesh. The formula's delta function is broadened to a half-width of 0.1 eV at 1/e of its height. The conductivity is averaged over the axes. The structure is VASP's relaxed one, with no thermal motion, so the temperature enters only by the Fermi function. Spin–orbit coupling, localisation beyond the cell, and a real sample's impurities, voids and surfaces are left out.", "known_error": "It narrowly missed our bar on 93 measured amorphous metals with under 40% of Mn, Fe and Co. It was about 10% low on average, and the root-mean-square error of the logarithm was 26% (32% among films), against 53% for one constant. By a split made afterwards, the 71 that are based on transition metals give 21% against 28%, with 83% of clearly different pairs in the right order, where our bar is 85%. All ten that measure over 300 µΩ cm came out at 0.4 to 0.7 of that. Only one of the 93 held nitrogen, and none was a boride or phosphide of an early transition metal.", "cautions": ["Some of these results are doubtful; see the notes after them."], "at_300_k_microohm_cm": 146.0, "at_other_broadenings_microohm_cm": {"0.05 eV": 156.0, "0.2 eV": 148.0, "0.4 eV": 144.0}, "notes_on_the_results": {"cautions": ["In this cell, Bragg reflections are stronger than in most of our glasses, and such partial order can lower the resistivity.", "Among the checked alloys that were calculated at 100 to 200 µΩ cm, one constant did as well as this method (22%), so a small difference from another such alloy may not be real."]}}, "density_of_states": {"method": "Our sums over the same levels, in r²SCAN without spin, by our plane-wave PAW DFT code, each broadened by exp(−x²/s²) with s = 0.15 eV, and counting both spins.", "known_error": "It wasn't checked against measurements. A measured Sommerfeld coefficient is larger than the bare one, by the electrons' coupling to vibrations and spins.", "at_the_fermi_level_per_ev_and_atom": 0.65}, "run_times": ["r²SCAN ground state and Kubo–Greenwood sums in our DFT code (100 atoms): 304 s on 16 vCPUs (AMD EPYC)."]}